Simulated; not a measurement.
{"formula": "Na2SrZrF8", "space_group": "I-4", "property": "orbital make-up of the electronic states", "method": {"name": "r²SCAN, with Löwdin's projections of the states", "program": "our DFT code", "known_error": "In our tests on 61 crystals, our DFT code and VASP agreed within 0.05 eV on a centre and 1 point on a share nine times in ten, but another choice of orbitals often changes a share by 10 to 60% of itself, and typically moves a centre by 0.1 eV, or by 0.3 for an early metal's d and 0.7 for a metal's p."}, "notes": ["Our DFT code projects the states on free atoms' orbitals, made orthogonal by Löwdin's method, and our own script averages over energy, so counts and shares are approximate.", "A shell's centre is the mean energy of the middle 80% of its filled states, over all its element's atoms, and its marks are the means around their 10% and 90% points. Its count includes its share of the bonds, so a formally empty shell has one too.", "What a shell has below the lowest energy that is counted, as in the 2s bands of N, O and F, is left out, so its count can be short.", "Energies are from the valence-band top, and states are counted down to −12 eV. A shell may have gaps between its marks, so its centre is a mean and needn't be a level. Weight in a distant band can pull a mark far out, and the centre too.", "The shares of the highest filled and the lowest empty state are means over any states that are degenerate with them. Those within 0.3 eV can differ, since a flatter band nearby can outweigh that state.", "The rest of the states lies in shells that aren't named, such as most elements' outer s, or in no orbital, as between the atoms. Most metals' empty p shells aren't projected on, so their neighbours' counts and shares take in part of that weight.", "The empty d shell of Sr is projected on for the shares, and not for the counts.", "The d shell of Sr is wide enough to take in part of the neighbours' states, so its weight in the filled states can be too high.", "The remaining notes are on the crystal's structure and ground state.", "The gap of a halide in r²SCAN is typically 25 to 35% too narrow, by our tests."], "values": {"filled_shells": {"Zr 4d": {"electrons_per_atom": 1.4, "centre_eV": -2.59, "lower_mark_eV": -2.8, "upper_mark_eV": -2.1}, "F 2p": {"electrons_per_atom": 5.7, "centre_eV": -1.28, "lower_mark_eV": -2.6, "upper_mark_eV": -0.2}}, "shares_within_0.3_eV_of_the_valence_band_top_percent": {"F 2p": 99, "the rest": 1}, "shares_within_0.3_eV_of_the_conduction_band_bottom_percent": {"Zr 4d": 85, "F 2p": 12, "the rest": 3}, "shares_of_the_highest_filled_state_percent": {"F 2p": 99}, "shares_of_the_lowest_empty_state_percent": {"Zr 4d": 85, "F 2p": 11, "the rest": 3}}, "structure": {"cell": {"a": 5.581, "c": 10.77}, "sites": [["Na", "2a", 0, 0, 0], ["Na", "2c", 0, 0.5, 0.25], ["Sr", "2b", 0, 0, 0.5], ["Zr", "2d", 0, 0.5, 0.75], ["F", "8g", 0.1541, 0.3082, 0.9029], ["F", "8g", 0.2103, 0.2202, 0.6758]], "relaxed_in": "r²SCAN", "starting_structure": "a calculated one from the Alexandria database"}, "ground_state": {"method": "r²SCAN", "program": "our DFT code", "energy_above_hull_meV_per_atom": 21, "magnetic_order": "none"}, "run_times": {"this_property": ["Our DFT code, r²SCAN single point with density of states, 2 runs (12 atoms, 5×5×5 k-mesh, 11×11×11 k-mesh for the density of states): 18 to 32 s each on 16 vCPUs.", "Of these, the runs added for the analysis of the shells (methods run: r²SCAN) used 8.5 vCPU-minutes.", "Of these, the runs added for the analysis of the band edges (methods run: r²SCAN) used 4.8 vCPU-minutes.", "A calculation may also rest on runs that weren't added for it."]}}